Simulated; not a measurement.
{"formula": "CrV2Se2S4", "space_group": "Pc", "property": "a calculation that gave no result", "of": {"calculation": "the electrons' response", "settings": {"functional": "hse06"}}, "method": {"name": "the electrons' response in HSE06, for the crystal as relaxed in r²SCAN+rVV10", "program": "dft"}, "notes": ["The remaining notes are on the crystal's structure and ground state.", "r²SCAN+rVV10 can give a metal moments that are too large, or that the real one lacks, and can choose the wrong order."], "caution": "The crystal's structure or ground state is in some doubt; see the notes after the results.", "structure": {"cell": {"a": 18.586, "b": 3.211, "c": 5.546, "beta": 95.73}, "sites": [["Cr", "2a", 0, 0.2482, 0], ["V", "2a", 0.336, 0.2533, 0.7786], ["V", "2a", 0.6614, 0.2532, 0.2186], ["Se", "2a", 0.0862, 0.2495, 0.3628], ["Se", "2a", 0.9138, 0.2495, 0.3052], ["S", "2a", 0.257, 0.25, 0.0858], ["S", "2a", 0.4152, 0.2498, 0.1385], ["S", "2a", 0.5824, 0.2498, 0.8587], ["S", "2a", 0.7406, 0.2499, 0.9116]], "relaxed_in": "r²SCAN+rVV10", "starting_structure": "a calculated one from the Alexandria database"}, "ground_state": {"method": "r²SCAN+rVV10", "program": "dft", "energy_above_hull_meV_per_atom": 119, "magnetic_order": "antiferromagnetic"}, "notes_on_the_results": {"notes": ["The hybrid's run starts from a semilocal one with whole bands filled, and that did not reach self-consistency, as can happen where it has no gap.", "The remaining notes are on the crystal's structure and ground state.", "The crystal's structure is within 0.1 Å of space group R3m.", "The crystal's relaxation began in space group P3m1 with 9 atoms in the primitive cell, and didn't keep that symmetry.", "The ground state's bands, in r²SCAN+rVV10, touch or overlap only slightly, and that functional can close a real gap."]}, "run_times": {"this_calculation": ["HSE06 single point (36 atoms, 12 k-points, spin-polarised): 2.9 min on 16 vCPUs (AMD EPYC).", "HSE06 DFPT permittivity and Born charges with their ground state, with its SCF unconverged, 2 runs (36 atoms, 12 k-points, spin-polarised): 2.4 to 5.6 min each on 32 vCPUs (AMD EPYC).", "Together these used 5.1 vCPU-hours."]}}